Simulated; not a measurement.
{"formula": "Pd7P2Te", "space_group": "I4/mmm", "property": "plasma frequency and Fermi velocity", "method": {"name": "r²SCAN", "program": "The DFT code and BoltzTraP2 26.3.1", "known_error": "In our tests on 28 metals, its plasma frequencies missed the measured ones by 13% in the median and were mostly too high, most of all in the magnets Fe and FeSn, at 1.7 and 2.6 times the measured."}, "notes": ["BoltzTraP2 interpolated the bands from 918 irreducible k-points. The sums over the Fermi surface are at 300 K, without spin–orbit coupling. The plasma frequency is Drude's, unscreened. All electrons are taken to have one mean free path λ, which isn't calculated. Correlations that make electrons heavier are left out."], "values": {"plasma_frequency_eV": 4.31, "rms_fermi_velocity_1e5_m_per_s": 4.55, "resistivity_times_mean_free_path_1e-16_ohm_m2": 13.6, "lowest_plasma_frequency_eV": 2.29, "highest_plasma_frequency_eV": 5.02, "resistivity_times_mean_free_path_along_best_axis_1e-16_ohm_m2": 10.2, "resistivity_times_mean_free_path_along_worst_axis_1e-16_ohm_m2": 40.6}, "structure": {"cell": {"a": 4.009, "c": 19.82}, "sites": [["Pd", "2a", 0, 0, 0], ["Pd", "4d", 0, 0.5, 0.25], ["Pd", "8g", 0, 0.5, 0.1101], ["P", "4e", 0, 0, 0.1747], ["Te", "2b", 0, 0, 0.5]], "relaxed_in": "r²SCAN", "starting_structure": "a calculated one from the Alexandria database"}, "ground_state": {"method": "r²SCAN", "program": "dft", "energy_above_hull_meV_per_atom": 67, "magnetic_order": "none"}, "notes_on_the_results": {"notes": ["The plasma frequency is 5.02 eV in the ab plane and 2.29 along c, with a root mean square of 4.31. On their own k-mesh, these sums have 0.55 states per eV and atom at the Fermi level.", "The resistivity times λ is 10.2 × 10⁻¹⁶ Ω m² in the ab plane and 40.6 along c, with a harmonic mean of 13.6."]}, "run_times": {"this_property": ["r²SCAN single point with band energies (10 atoms, 288 k-points, bands at 60 k-points): 22 s on 4 vCPUs (AMD EPYC).", "r²SCAN single point with band energies, 6 runs (10 atoms, 288 k-points): from 9 s (bands at 157 k-points) to 38 s (bands at 918 k-points) on 16 vCPUs, summing to 2.2 min.", "BoltzTraP2, band interpolation and Boltzmann transport, 4 runs (10 atoms, 6 bands): from 4 s (60 irreducible k-points) to 9 s (918 irreducible k-points) on 4 vCPUs (AMD EPYC), summing to 23 s.", "Together these used 39 vCPU-minutes."]}}